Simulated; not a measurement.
{"series": "Binding of F⁻, to give Co(II) with n × fluoride, at a net charge of +2 − n", "what_changes": "the number of ligands, n", "about": "These values are gathered from the members' own records, and the series may have further members that aren't given here. A pair of members is compared in the methods that have both. The methods disagree on it if two put it in opposite orders, each by more than any stated margin, and it's otherwise too close to tell if one is within that margin. Signs are counted likewise. A percentage is null where the mean size is within the margin. Agreement between methods doesn't show that they're right.", "quantities": [{"quantity": "log₁₀ K of binding, with 12 outer waters", "methods_and_checks": ["Single points in def2-TZVPD and SMD water, with any CCSD(T) in a local approximation (DLPNO) and near its basis limit, on B3LYP-D4's structures and vibrations of the lowest forms that a learned potential proposed, at 25 °C. Any CCSD(T) has ωB97M-V's outer waters. All methods share their arrangements, which scatter by about 6 kJ/mol a solute, so small differences between members may be chance. Against 553 binding constants that were measured, or follow from measured constants, ωB97M-V's values with 12 outer waters were 2.5 powers of ten off on average (50% of their mean size), with a mean error of +1.8. The other methods' average misses were: PBE0-D3(BJ) 3.3, r²SCAN-D4 2.9, CCSD(T) 2.5 (on 131). Between like-charged cases that differ only in the ion or the ligand, the 2741 changes were off by 67% of their measured mean size, and 92% of the 1754 of a power of ten or more had the right sign. Within one oxidation state, the 2708 changes were off by 67% of their measured mean size, and 92% of the 1736 of a power of ten or more had the right sign. The check of ωB97M-V, whose marks were 2 powers of ten, 50% and 85%, was missed."], "members": [{"member": "n = 1", "note": "[Co(H₂O)₆]²⁺ + F⁻ ⇌ [CoF(H₂O)₅]⁺ + H₂O.", "ωB97M-V": 3.7, "PBE0-D3(BJ)": 3.1, "r²SCAN-D4": 3.9}, {"member": "n = 2", "note": "[CoF(H₂O)₅]⁺ + F⁻ ⇌ [CoF₂(H₂O)₄] + H₂O.", "ωB97M-V": -2.1, "PBE0-D3(BJ)": -1.9, "r²SCAN-D4": -2.0}, {"member": "n = 3", "note": "[CoF₂(H₂O)₄] + F⁻ ⇌ [CoF₃(H₂O)₃]⁻ + H₂O.", "ωB97M-V": 2.4, "PBE0-D3(BJ)": 1.5, "r²SCAN-D4": 2.1}, {"member": "n = 4", "note": "[CoF₃(H₂O)₃]⁻ + F⁻ ⇌ [CoF₄(H₂O)₂]²⁻ + H₂O.", "ωB97M-V": -6.7, "PBE0-D3(BJ)": -7.2, "r²SCAN-D4": -7.4}], "agreement": {"margin": 0.5, "all methods": {"on_each_member's_sign": {"agree": 4, "disagree": 0}, "on_each_pair's_order": {"agree": 6, "disagree": 0}}, "PBE0-D3(BJ) against ωB97M-V": {"on_each_member's_sign": {"agree": 4, "disagree": 0}, "on_each_pair's_order": {"agree": 6, "disagree": 0}, "mean_difference": -0.45, "mean_absolute_difference_as_percent_of_the_mean_size": 14.8, "mean_absolute_difference_in_changes_between_members_as_percent_of_their_mean_size": 9.5}, "r²SCAN-D4 against ωB97M-V": {"on_each_member's_sign": {"agree": 4, "disagree": 0}, "on_each_pair's_order": {"agree": 6, "disagree": 0}, "mean_difference": -0.175, "mean_absolute_difference_as_percent_of_the_mean_size": 8.7, "mean_absolute_difference_in_changes_between_members_as_percent_of_their_mean_size": 8.7}}}, {"quantity": "log₁₀ K of binding, with no outer waters", "methods_and_checks": ["Single points in def2-TZVPD and SMD water, with any CCSD(T) in a local approximation (DLPNO) and near its basis limit, on B3LYP-D4's structures and vibrations of the lowest forms that a learned potential proposed, at 25 °C. Each species' form was chosen by ωB97M-V, allowing for outer waters, and so needn't be its lowest without them, or in another method. Against 553 binding constants that were measured, or follow from measured constants, ωB97M-V's values with no outer waters were 9.3 powers of ten off on average (185% of their mean size), with a mean error of +9.3. The other methods' average misses were: PBE0-D3(BJ) 10.0, r²SCAN-D4 10.1, LC-ωPBE-D3(BJ) 10.4, CCSD(T) 9.1 (on 188). Between like-charged cases that differ only in the ion or the ligand, the 2741 changes were off by 121% of their measured mean size, and 93% of the 1754 of a power of ten or more had the right sign. Within one oxidation state, the 2708 changes were off by 120% of their measured mean size, and 93% of the 1736 of a power of ten or more had the right sign. The check of ωB97M-V, whose marks were 2 powers of ten, 50% and 85%, was missed."], "members": [{"member": "n = 1", "note": "[Co(H₂O)₆]²⁺ + F⁻ ⇌ [CoF(H₂O)₅]⁺ + H₂O.", "ωB97M-V": 13.6, "PBE0-D3(BJ)": 13.4, "r²SCAN-D4": 14.8, "LC-ωPBE-D3(BJ)": 12.8}, {"member": "n = 2", "note": "[CoF(H₂O)₅]⁺ + F⁻ ⇌ [CoF₂(H₂O)₄] + H₂O.", "ωB97M-V": 10.3, "PBE0-D3(BJ)": 10.1, "r²SCAN-D4": 11.3, "LC-ωPBE-D3(BJ)": 9.5}, {"member": "n = 3", "note": "[CoF₂(H₂O)₄] + F⁻ ⇌ [CoF₃(H₂O)₂]⁻ + 2 H₂O.", "ωB97M-V": 10.2, "PBE0-D3(BJ)": 11.3, "r²SCAN-D4": 11.4, "LC-ωPBE-D3(BJ)": 11.0}, {"member": "n = 4", "note": "[CoF₃(H₂O)₂]⁻ + F⁻ ⇌ [CoF₄]²⁻ + 2 H₂O.", "ωB97M-V": 10.6, "PBE0-D3(BJ)": 11.3, "r²SCAN-D4": 10.5, "LC-ωPBE-D3(BJ)": 11.0}], "agreement": {"margin": 0.5, "all methods": {"on_each_member's_sign": {"agree": 4, "disagree": 0}, "on_each_pair's_order": {"agree": 3, "disagree": 1, "too_close_to_tell": 2}}, "PBE0-D3(BJ) against ωB97M-V": {"on_each_member's_sign": {"agree": 4, "disagree": 0}, "on_each_pair's_order": {"agree": 3, "disagree": 0, "too_close_to_tell": 3}, "mean_difference": 0.35, "mean_absolute_difference_as_percent_of_the_mean_size": 4.9, "mean_absolute_difference_in_changes_between_members_as_percent_of_their_mean_size": 45.7}, "r²SCAN-D4 against ωB97M-V": {"on_each_member's_sign": {"agree": 4, "disagree": 0}, "on_each_pair's_order": {"agree": 3, "disagree": 0, "too_close_to_tell": 3}, "mean_difference": 0.825, "mean_absolute_difference_as_percent_of_the_mean_size": 7.8, "mean_absolute_difference_in_changes_between_members_as_percent_of_their_mean_size": 39.0}, "LC-ωPBE-D3(BJ) against ωB97M-V": {"on_each_member's_sign": {"agree": 4, "disagree": 0}, "on_each_pair's_order": {"agree": 3, "disagree": 0, "too_close_to_tell": 3}, "mean_difference": -0.1, "mean_absolute_difference_as_percent_of_the_mean_size": 6.3, "mean_absolute_difference_in_changes_between_members_as_percent_of_their_mean_size": 57.1}}}, {"quantity": "the product's shortest bond from the centre to that ligand, in Å", "methods_and_checks": ["B3LYP-D4 in C-PCM water, with no outer waters. Each species' form was chosen by ωB97M-V, allowing for outer waters, and so needn't be its lowest without them, or in another method."], "members": [{"member": "n = 1", "note": "In [CoF(H₂O)₅]⁺.", "B3LYP-D4": 1.948}, {"member": "n = 2", "note": "In [CoF₂(H₂O)₄].", "B3LYP-D4": 1.96}, {"member": "n = 3", "note": "In [CoF₃(H₂O)₂]⁻.", "B3LYP-D4": 1.938}, {"member": "n = 4", "note": "In [CoF₄]²⁻.", "B3LYP-D4": 1.947}]}]}